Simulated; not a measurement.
{"formula": "Sr2Cu5Zn4", "space_group": "Fmmm", "property": "Bader charges", "method": {"name": "r²SCAN, with Bader's analysis of the density", "program": "our DFT code", "known_error": "In our tests on over 100 crystals, our DFT code's and VASP's mean charges of an element differed by 0.01 e in the median, and by about 0.3 e at most, in perchlorates, where our DFT code's match a calculation with all the electrons."}, "notes": ["Sites are numbered by element in the order of the structure's list, and are given only where an element's atoms differ by 0.05 e or more.", "A Bader charge is not an oxidation state: in a salt it's usually smaller, and in an alloy it also counts how the atoms share the space.", "Our own script averages the atoms' charges, and gives any maximum of the density on a bond between two like atoms of a non-metal or metalloid to those atoms.", "Electrons between the atoms, as in an electride, count as an atom's unless the density has a maximum there."], "values": {"mean_charges_e": {"Sr": 1.36, "Cu": -0.39, "Zn": -0.19}, "charges_of_unlike_sites_e": {"Cu1": -0.36, "Cu2": -0.34, "Cu3": -0.46}, "mean_basin_volumes_Å3": {"Sr": 18.9, "Cu": 17.8, "Zn": 17.5}}, "structure": {"cell": {"a": 5.455, "b": 9.472, "c": 15.253}, "sites": [["Sr", "8i", 0, 0, 0.3608], ["Cu", "4a", 0, 0, 0], ["Cu", "8e", 0.25, 0.25, 0], ["Cu", "8f", 0.25, 0.25, 0.25], ["Zn", "16m", 0, 0.1633, 0.1265]], "relaxed_in": "r²SCAN", "starting_structure": "a calculated one from the Alexandria database"}, "ground_state": {"method": "r²SCAN", "program": "our DFT code", "energy_above_hull_meV_per_atom": 43, "magnetic_order": "none"}, "run_times": {"this_property": ["Our DFT code, r²SCAN single point with Bader charges (11 atoms, 480 k-points): 61 s on 4 vCPUs (AMD EPYC)."]}}